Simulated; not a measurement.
{"formula": "Rh7In", "space_group": "Fm-3m", "property": "optical response and colour of a metal", "method": {"name": "r²SCAN", "program": "dft", "known_error": "In our tests on 21 metals, its reflectance near 633 nm missed the measured one by 4 percentage points in the median, but by 19 to 28 in copper, TiN and AuAl₂, and in an earlier test by 38 in VN."}, "notes": ["The spectrum is that of independent particles, without local fields or spin–orbit coupling. The free electrons' damping isn't calculated, but taken as 0.1 eV. The transitions between bands are smeared by 0.1 eV, and their lifetimes, which would smooth peaks and dips, are left out.", "A reflectance is a flat surface's at normal incidence, and the colour is that of its mirror reflection in daylight. They and ε are means over polarisations. The film is free-standing and has that mean ε, and the sunlight is AM1.5G. The sphere is far smaller than the wavelength, and a value for a range is a mean over photon energy.", "The lowest plasmon is taken as the first energy at which ε₁ rises through zero with an ε₂ under 2, or under 5 if that zero is sharp."], "values": {"unscreened_plasma_energy_of_free_electrons_eV": 7.3, "lowest_plasmon_eV": null, "interband_onset_eV": null, "reflectance_percent": {"450 nm": 69, "550 nm": 77, "633 nm": 82, "650 nm": 82}, "permittivity_at_633_nm": {"ε1": -29, "ε2": 21}, "interband_ε2": {"0.5 eV": 128, "0.75 eV": 59, "1 eV": 55, "1.25 eV": 54, "1.5 eV": 39, "2 eV": 19, "3 eV": 14, "5 eV": 4.7}, "plasmonic_quality_−ε1/ε2_at_633_nm": 1.4, "colour_CIELAB": {"L*": 91, "a*": 0, "b*": 7, "C*": 7}, "sunlight_absorbed_by_an_opaque_piece_percent": 20, "daylight_through_a_10_nm_film_percent": 17, "absorption_of_a_small_sphere_in_water_um2_per_um3": {"400 to 700 nm": 11, "700 to 1350 nm": 1.8}, "mean_interband_ε2_from_800_to_2500_nm": 60}, "structure": {"cell": {"a": 7.715}, "sites": [["Rh", "4a", 0, 0, 0], ["Rh", "24d", 0, 0.25, 0.25], ["In", "4b", 0.5, 0.5, 0.5]], "relaxed_in": "r²SCAN", "starting_structure": "a calculated one from the Alexandria database"}, "ground_state": {"method": "r²SCAN", "program": "dft", "energy_above_hull_meV_per_atom": 30, "magnetic_order": "none"}, "notes_on_the_results": {"notes": ["The mean ε₁ first rises through zero at 8.46 eV, but with an ε₂ of 2.3 that is too damped to count as a plasmon. With such a loss a zero counts only if its width is under a fifth of its energy, and this one's width is 5.22 eV. The mean ε has no plasmon up to 24 eV.", "The mean ε₂ of the transitions between bands is already over 1 at 0.3 eV, the lowest energy that is looked at, so no onset is given.", "The absorption of a small sphere of it in water has no strong, clear peak between 0.5 and 5 eV, but rises to 112 μm² per μm³ by 5 eV. The sphere's plasmon needs ε₁ near −3.5 and a small ε₂."]}, "run_times": {"this_property": ["r²SCAN single point with independent-particle optics (8 atoms, 8×8×8 k-mesh, 140 bands, k·p interpolation between the k-points): 53 s on 4 vCPUs (AMD EPYC)."]}}